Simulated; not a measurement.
{"formula": "Sr2Rh3PdSn4", "space_group": "P-4m2", "property": "plasma frequency and Fermi velocity", "method": {"name": "r²SCAN", "program": "The DFT code and BoltzTraP2 26.3.1", "known_error": "In our tests on 28 metals, its plasma frequencies missed the measured ones by 13% in the median and were mostly too high, most of all in the magnets Fe and FeSn, at 1.7 and 2.6 times the measured."}, "notes": ["BoltzTraP2 interpolated the bands from 228 irreducible k-points. The sums over the Fermi surface are at 300 K, without spin–orbit coupling. The plasma frequency is Drude's, unscreened. All electrons are taken to have one mean free path λ, which isn't calculated. Correlations that make electrons heavier are left out."], "structure": {"cell": {"a": 4.645, "c": 10.436}, "sites": [["Sr", "2g", 0, 0.5, 0.2439], ["Rh", "1a", 0, 0, 0], ["Rh", "2g", 0, 0.5, 0.6263], ["Pd", "1b", 0.5, 0.5, 0], ["Sn", "1c", 0.5, 0.5, 0.5], ["Sn", "1d", 0, 0, 0.5], ["Sn", "2g", 0, 0.5, 0.8768]], "relaxed_in": "r²SCAN", "starting_structure": "a calculated one from the Alexandria database"}, "values": {"plasma_frequency_eV": 4.02, "rms_fermi_velocity_1e5_m_per_s": 4.52, "resistivity_times_mean_free_path_1e-16_ohm_m2": 14.8, "lowest_plasma_frequency_eV": 2.65, "highest_plasma_frequency_eV": 4.55, "resistivity_times_mean_free_path_along_best_axis_1e-16_ohm_m2": 11.5, "resistivity_times_mean_free_path_along_worst_axis_1e-16_ohm_m2": 33.6}, "ground_state": {"method": "r²SCAN", "program": "dft", "energy_above_hull_meV_per_atom": 15, "magnetic_order": "none"}, "notes_on_the_results": {"notes": ["The plasma frequency is 4.55 eV in the ab plane and 2.65 along c, with a root mean square of 4.02. On their own k-mesh, these sums have 0.68 states per eV and atom at the Fermi level.", "The resistivity times λ is 11.5 × 10⁻¹⁶ Ω m² in the ab plane and 33.6 along c, with a harmonic mean of 14.8."]}, "run_times": {"this_property": ["r²SCAN single point with band energies (10 atoms, 196 k-points, bands at 40 k-points): 30 s on 4 vCPUs (AMD EPYC).", "r²SCAN single point with band energies, 4 runs (10 atoms, 196 k-points): from 16 s (bands at 105 k-points) to 47 s (bands at 320 k-points) on 16 vCPUs (AMD EPYC), summing to 2.0 min.", "BoltzTraP2, band interpolation and Boltzmann transport, 3 runs (10 atoms, 9 bands): from 5 s (40 irreducible k-points) to 7 s (228 irreducible k-points) on 4 vCPUs (AMD EPYC), summing to 17 s.", "Together these used 36 vCPU-minutes."]}}